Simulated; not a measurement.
{"material": "amorphous B₀.₆Ga₀.₄O₁.₅ on monolayer MoS₂", "family": "amorphous insulators on monolayer channels", "design": {"channel": "MoS2", "host": "B", "guest": "Ga", "share": 0.4, "nitrogen": 0}, "what": "one cell of amorphous B₀.₆Ga₀.₄O₁.₅", "formula": "Ga20B30O75", "method": "Quenched from the melt with the learned potential PET-MAD, which also gave the vibrations, and relaxed with its cell in r²SCAN (our DFT code). The gap with vibrations is from one snapshot, so its difference from the gap at rest is noisy. A gap is at Γ. It passes over one filled level for every 20 anions, and up to as many empty ones that are spread over fewer than ten atoms. The optical permittivity is from r²SCAN in VASP.", "check_against_measurements": {"summary": "This method failed its check, against 20 barriers for holes by photoemission on MoS₂ and WS₂ of one or more layers. A change of insulator was 1.31 eV off (root mean square), where 0.5 was allowed and predicting no change gives 1.28. The values were 1.0 eV off, and the worst, one each of TiO₂ and ZnO, 2.5 eV. Three changes of channel on silica were 0.95 eV off, against 0.57. Six conduction edges by internal photoemission were from 0.4 eV too low to 1.4 eV too high. These figures are from before hydrogen was tethered to the anions in the melt. The channel's gap, which the barrier for electrons subtracts, is unchecked, as are the density, the permittivity and the bonds.", "properties": {}}, "caveats": ["By our own rule, a cell is partly crystallised if its cations' strongest Bragg peak is over half a perfect crystal's. Glassy ones have 0.15 to 0.4 of it, and some lie between.", "The hybrid's gaps of these glasses can miss those of real films by about 2 eV either way. Silica's is 9.9 eV against a measured 8.9 (Afanas'ev and Stesmans, 2000)."], "quench_ps": 15.0, "partly_crystallised": false, "density_g_cm3": 3.066, "optical_permittivity_zz": 2.533, "gap_ev": {"r2scan": 4.246, "hse06": 5.492, "dielectric_dependent_pbe0": 7.814, "dielectric_dependent_pbe0_with_vibrations": 7.165}, "cations": {"B": {"anions_around": 3.067, "median_bond_angstrom": 1.377}, "Ga": {"anions_around": 4.45, "median_bond_angstrom": 1.885}}, "largest_force_left_ev_angstrom": 0.13, "structure_from_learned_potential": {"lattice_angstrom": [[11.849, 0.0, 0.0], [0.0, 11.849, 0.0], [0.0, 0.0, 11.849]], "sites_fractional": [["B", 0.5484, 0.5554, 0.4293], ["O", 0.823, 0.6701, 0.1436], ["O", 0.7906, 0.3247, 0.4546], ["O", 0.5596, 0.9148, 0.4052], ["B", 0.2418, 0.9768, 0.2682], ["O", 0.9473, 0.126, 0.5285], ["O", 0.3494, 0.8725, 0.4877], ["B", 0.2488, 0.1694, 0.3466], ["O", 0.2571, 0.6337, 0.372], ["Ga", 0.9651, 0.9884, 0.0367], ["B", 0.5124, 0.6687, 0.0841], ["O", 0.2671, 0.9995, 0.1614], ["O", 0.452, 0.1201, 0.5086], ["B", 0.0539, 0.671, 0.7328], ["O", 0.6191, 0.2312, 0.4868], ["Ga", 0.1426, 0.2277, 0.0307], ["O", 0.2086, 0.4367, 0.7771], ["O", 0.9877, 0.0169, 0.3644], ["O", 0.1593, 0.3693, 0.0874], ["O", 0.9647, 0.2945, 0.2181], ["O", 0.9582, 0.8159, 0.3299], ["B", 0.4101, 0.239, 0.7064], ["O", 0.5789, 0.5923, 0.769], ["Ga", 0.4718, 0.7011, 0.7573], ["O", 0.3406, 0.3254, 0.6772], ["B", 0.5994, 0.1269, 0.2002], ["O", 0.9836, 0.3622, 0.5099], ["O", 0.8304, 0.1829, 0.1151], ["Ga", 0.6959, 0.9727, 0.3558], ["O", 0.6963, 0.8443, 0.258], ["B", 0.3639, 0.7668, 0.1754], ["Ga", 0.4314, 0.9977, 0.4248], ["O", 0.8305, 0.887, 0.0149], ["B", 0.9111, 0.0458, 0.445], ["B", 0.8962, 0.9981, 0.8109], ["O", 0.9408, 0.5141, 0.1152], ["Ga", 0.9985, 0.7324, 0.4504], ["B", 0.8324, 0.6071, 0.5513], ["O", 0.7035, 0.7772, 0.9026], ["O", 0.0251, 0.1436, 0.095], ["B", 0.8862, 0.1145, 0.6333], ["B", 0.7332, 0.252, 0.1141], ["B", 0.9053, 0.3101, 0.8491], ["O", 0.4943, 0.501, 0.3403], ["O", 0.4062, 0.4892, 0.1601], ["B", 0.2453, 0.3879, 0.6809], ["O", 0.7898, 0.538, 0.9106], ["B", 0.9287, 0.6327, 0.1252], ["O", 0.4526, 0.7601, 0.6178], ["Ga", 0.6422, 0.52, 0.6455], ["O", 0.5873, 0.6626, 0.4238], ["O", 0.4353, 0.7555, 0.0845], ["O", 0.5593, 0.4903, 0.5241], ["O", 0.7974, 0.1857, 0.652], ["Ga", 0.8309, 0.4428, 0.0168], ["O", 0.2929, 0.0514, 0.3554], ["B", 0.9666, 0.9236, 0.2962], ["O", 0.1312, 0.1899, 0.6759], ["B", 0.9375, 0.2108, 0.1442], ["O", 0.5426, 0.6315, 0.1956], ["O", 0.1569, 0.5042, 0.2534], ["O", 0.0726, 0.7828, 0.7], ["B", 0.7844, 0.854, 0.9108], ["O", 0.2928, 0.1777, 0.0182], ["B", 0.3312, 0.7612, 0.8736], ["O", 0.0294, 0.595, 0.6495], ["Ga", 0.1515, 0.7266, 0.0573], ["B", 0.8742, 0.3982, 0.4829], ["O", 0.0703, 0.6412, 0.8415], ["O", 0.0662, 0.5813, 0.4139], ["O", 0.282, 0.2249, 0.2538], ["O", 0.2544, 0.7401, 0.1705], ["O", 0.0935, 0.8945, 0.012], ["O", 0.7371, 0.3645, 0.1047], ["O", 0.39, 0.1551, 0.7795], ["O", 0.0173, 0.7024, 0.1213], ["O", 0.2151, 0.9867, 0.8703], ["O", 0.6804, 0.0972, 0.2743], ["O", 0.9352, 0.3424, 0.9524], ["O", 0.7936, 0.3146, 0.8104], ["O", 0.9217, 0.0341, 0.7015], ["Ga", 0.1997, 0.5606, 0.8616], ["B", 0.1638, 0.5767, 0.3463], ["O", 0.55, 0.6195, 0.9926], ["Ga", 0.8149, 0.8213, 0.1591], ["Ga", 0.2621, 0.788, 0.3812], ["Ga", 0.3551, 0.1289, 0.1533], ["O", 0.3245, 0.6528, 0.8257], ["O", 0.1855, 0.3966, 0.5791], ["O", 0.143, 0.2139, 0.8719], ["Ga", 0.0696, 0.4925, 0.5495], ["Ga", 0.6728, 0.6282, 0.902], ["O", 0.1785, 0.8929, 0.3083], ["O", 0.8247, 0.9087, 0.8165], ["O", 0.7727, 0.5932, 0.646], ["O", 0.4263, 0.8165, 0.8518], ["O", 0.8672, 0.7086, 0.516], ["O", 0.9242, 0.9415, 0.1879], ["O", 0.2074, 0.5776, 0.0158], ["O", 0.4053, 0.7971, 0.2813], ["O", 0.1722, 0.2035, 0.4206], ["B", 0.5267, 0.1953, 0.549], ["B", 0.181, 0.9053, 0.9372], ["O", 0.8597, 0.511, 0.4843], ["O", 0.9802, 0.2768, 0.7666], ["Ga", 0.5633, 0.7722, 0.3208], ["O", 0.6286, 0.2018, 0.1169], ["B", 0.48, 0.5375, 0.2339], ["O", 0.9459, 0.0522, 0.8971], ["B", 0.1548, 0.7992, 0.6209], ["B", 0.7658, 0.2831, 0.7047], ["Ga", 0.2772, 0.1233, 0.8695], ["B", 0.3594, 0.8171, 0.5914], ["O", 0.2629, 0.8165, 0.6574], ["O", 0.1338, 0.7874, 0.5072], ["O", 0.5135, 0.2405, 0.6534], ["O", 0.8077, 0.0017, 0.4572], ["O", 0.7026, 0.354, 0.6344], ["B", 0.0834, 0.2265, 0.7725], ["O", 0.2378, 0.7989, 0.9357], ["Ga", 0.0424, 0.4177, 0.1808], ["O", 0.4908, 0.0874, 0.2083], ["Ga", 0.2616, 0.4855, 0.1278], ["B", 0.6994, 0.3024, 0.5204], ["Ga", 0.085, 0.2348, 0.5366]]}, "structure_after_r2scan": {"lattice_angstrom": [[11.267, 0.129, -0.563], [0.129, 11.806, -0.262], [-0.563, -0.262, 11.918]], "sites_fractional": [["B", 0.5715, 0.563, 0.4499], ["O", 0.7936, 0.6744, 0.0736], ["O", 0.7579, 0.3684, 0.4717], ["O", 0.5717, 0.9101, 0.3986], ["B", 0.2216, 0.979, 0.2587], ["O", 0.9447, 0.1187, 0.5268], ["O", 0.3606, 0.8841, 0.486], ["B", 0.2435, 0.1683, 0.3488], ["O", 0.2481, 0.6444, 0.3704], ["Ga", 0.9661, 0.987, 0.0302], ["B", 0.5101, 0.6565, 0.1057], ["O", 0.244, 0.9999, 0.1559], ["O", 0.4591, 0.1341, 0.4858], ["B", 0.0876, 0.6885, 0.7347], ["O", 0.5691, 0.3011, 0.4981], ["Ga", 0.1295, 0.2276, 0.021], ["O", 0.2314, 0.4159, 0.7846], ["O", 0.9995, 0.0052, 0.3676], ["O", 0.1472, 0.3668, 0.0899], ["O", 0.9437, 0.2974, 0.2048], ["O", 0.9632, 0.8002, 0.3162], ["B", 0.4314, 0.2214, 0.7177], ["O", 0.5777, 0.6171, 0.7837], ["Ga", 0.5419, 0.7694, 0.7703], ["O", 0.3572, 0.3049, 0.6724], ["B", 0.5996, 0.1118, 0.2116], ["O", 0.975, 0.3559, 0.4896], ["O", 0.815, 0.1655, 0.1019], ["Ga", 0.7121, 0.953, 0.3482], ["O", 0.703, 0.825, 0.2472], ["B", 0.3437, 0.7603, 0.1742], ["Ga", 0.4423, 0.0011, 0.4146], ["O", 0.818, 0.8961, 0.0058], ["B", 0.9242, 0.0259, 0.4466], ["B", 0.8746, 0.0088, 0.8027], ["O", 0.9087, 0.5035, 0.0909], ["Ga", 0.993, 0.734, 0.4491], ["B", 0.8469, 0.6264, 0.5894], ["O", 0.6809, 0.7883, 0.8822], ["O", 0.0232, 0.1406, 0.0942], ["B", 0.8696, 0.1143, 0.6182], ["B", 0.7089, 0.2307, 0.0961], ["B", 0.9014, 0.2772, 0.8423], ["O", 0.5097, 0.4995, 0.3638], ["O", 0.4003, 0.4801, 0.183], ["B", 0.2578, 0.3709, 0.6834], ["O", 0.7571, 0.5108, 0.8821], ["B", 0.9051, 0.6214, 0.0786], ["O", 0.5021, 0.8371, 0.6386], ["Ga", 0.6885, 0.5275, 0.7202], ["O", 0.591, 0.6742, 0.4462], ["O", 0.4262, 0.7406, 0.0957], ["O", 0.6137, 0.5028, 0.5436], ["O", 0.777, 0.1916, 0.6195], ["Ga", 0.8076, 0.4079, 0.9865], ["O", 0.281, 0.044, 0.3512], ["B", 0.0095, 0.9075, 0.2902], ["O", 0.1371, 0.1876, 0.6716], ["B", 0.9264, 0.2041, 0.1351], ["O", 0.5418, 0.6255, 0.2209], ["O", 0.1399, 0.5126, 0.2472], ["O", 0.0995, 0.799, 0.7038], ["B", 0.765, 0.871, 0.8996], ["O", 0.2936, 0.1797, 0.0283], ["B", 0.3455, 0.7554, 0.8725], ["O", 0.1049, 0.6057, 0.6537], ["Ga", 0.1352, 0.717, 0.0155], ["B", 0.8653, 0.4079, 0.5012], ["O", 0.0805, 0.6564, 0.8428], ["O", 0.0584, 0.5802, 0.4144], ["O", 0.281, 0.2232, 0.2639], ["O", 0.2294, 0.738, 0.1532], ["O", 0.0849, 0.8845, 0.9841], ["O", 0.7018, 0.3358, 0.0565], ["O", 0.4108, 0.1543, 0.8023], ["O", 0.9996, 0.6858, 0.082], ["O", 0.2201, 0.9892, 0.8769], ["O", 0.6993, 0.0823, 0.2755], ["O", 0.9377, 0.316, 0.9479], ["O", 0.7807, 0.2657, 0.8122], ["O", 0.8979, 0.0385, 0.6961], ["Ga", 0.2185, 0.5536, 0.8497], ["B", 0.152, 0.5817, 0.3449], ["O", 0.561, 0.6039, 0.0237], ["Ga", 0.8245, 0.8193, 0.1492], ["Ga", 0.2535, 0.7981, 0.3855], ["Ga", 0.3481, 0.1246, 0.1637], ["O", 0.3338, 0.6503, 0.8236], ["O", 0.1838, 0.3855, 0.5835], ["O", 0.1451, 0.2085, 0.8675], ["Ga", 0.0682, 0.4938, 0.5496], ["Ga", 0.6717, 0.6373, 0.9339], ["O", 0.15, 0.8941, 0.2915], ["O", 0.7916, 0.9252, 0.8069], ["O", 0.7924, 0.6303, 0.6829], ["O", 0.4386, 0.8222, 0.8676], ["O", 0.8762, 0.7168, 0.535], ["O", 0.9493, 0.9275, 0.1778], ["O", 0.2095, 0.5658, 0.0036], ["O", 0.3878, 0.7981, 0.2833], ["O", 0.1663, 0.2031, 0.4187], ["B", 0.5228, 0.2141, 0.548], ["B", 0.1864, 0.9016, 0.9297], ["O", 0.8912, 0.517, 0.5496], ["O", 0.9726, 0.2693, 0.755], ["Ga", 0.5609, 0.7648, 0.3265], ["O", 0.6057, 0.1855, 0.1259], ["B", 0.4809, 0.531, 0.2572], ["O", 0.934, 0.0584, 0.8936], ["B", 0.1749, 0.8114, 0.6211], ["B", 0.7453, 0.2701, 0.6986], ["Ga", 0.2915, 0.1222, 0.8794], ["B", 0.3889, 0.8492, 0.5965], ["O", 0.2925, 0.8269, 0.6544], ["O", 0.1353, 0.8044, 0.5074], ["O", 0.5354, 0.2049, 0.6658], ["O", 0.8279, 0.9653, 0.4623], ["O", 0.6973, 0.373, 0.6624], ["B", 0.0853, 0.2218, 0.7635], ["O", 0.2506, 0.7986, 0.9335], ["Ga", 0.025, 0.4165, 0.1726], ["O", 0.4891, 0.071, 0.2291], ["Ga", 0.2495, 0.4878, 0.1282], ["B", 0.6535, 0.3822, 0.5339], ["Ga", 0.0811, 0.2352, 0.5323]]}, "run_times": ["r²SCAN and HSE06 on the channel in our DFT code, 2 runs (3 to 12 atoms): 8 to 30 s each on 16 vCPUs (AMD EPYC, Intel Xeon).", "melt, quench and vibrations of the glass with PET-MAD, 6 runs (125 atoms): 2,158 to 3,386 s each on 4 vCPUs (AMD EPYC).", "r²SCAN relaxation of the glass in our DFT code, 6 runs (125 atoms): 205 to 811 s each on 16 vCPUs (AMD EPYC, Intel Xeon).", "levels of the glass in our DFT code, once with HSE06 and twice with dielectric-dependent PBE0, 6 runs (125 atoms): 286 to 542 s each on 16 vCPUs (AMD EPYC).", "melt and quench of the film with PET-MAD, 16 runs (157 atoms): 2,192 to 3,874 s each on 4 vCPUs (AMD EPYC).", "relaxation of the sheet on the film with PET-MAD and D3, 16 runs (193 atoms): 557 to 1,065 s each on 4 vCPUs (AMD EPYC).", "r²SCAN+rVV10 relaxation of the stack in our DFT code, 16 runs (193 atoms): 68 to 177 s each on 16 vCPUs (AMD EPYC, Intel Xeon)."]}